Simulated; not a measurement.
{"formula": "Bi3W2SbO12", "space_group": "P1", "property": "piezoelectric response", "method": {"name": "r²SCAN, from the Berry phases and stresses of strained cells, the Born charges and the vibrations at Γ, at 0 K", "program": "dft", "known_error": "In our tests of r²SCAN on three crystals like wurtzite, d₃₃ was 2 to 20% from the measured one, and a soft crystal's coefficients, or those whose electrons' and atoms' parts largely cancel, can be much further off."}, "notes": ["The coefficients are the independent ones of one domain, in Voigt's notation, with x along a and y in the plane of a and b. e is for a held strain, and d for a free crystal. Both change sign in the inverted crystal.", "The values leave out spin–orbit coupling."], "structure": {"cell": {"a": 5.466, "b": 5.514, "c": 8.752, "alpha": 108.64, "beta": 89.99, "gamma": 90.58}, "sites": [["Bi", "1a", 0, 0, 0], ["Bi", "1a", 0.0536, 0.3608, 0.6887], ["Bi", "1a", 0.5027, 0.8547, 0.6869], ["W", "1a", 0.0215, 0.7261, 0.3414], ["W", "1a", 0.5266, 0.2282, 0.34], ["Sb", "1a", 0.5604, 0.4882, 0.9894], ["O", "1a", 0.1015, 0.9047, 0.556], ["O", "1a", 0.2456, 0.7313, 0.8326], ["O", "1a", 0.2402, 0.4771, 0.3058], ["O", "1a", 0.2977, 0.9818, 0.3031], ["O", "1a", 0.3091, 0.2354, 0.839], ["O", "1a", 0.4478, 0.402, 0.5556], ["O", "1a", 0.5907, 0.2005, 0.1239], ["O", "1a", 0.7489, 0.7153, 0.8455], ["O", "1a", 0.789, 0.0612, 0.3757], ["O", "1a", 0.753, 0.5637, 0.3808], ["O", "1a", 0.7968, 0.2287, 0.8515], ["O", "1a", 0.9534, 0.6885, 0.1253]], "relaxed_in": "r²SCAN", "starting_structure": "a calculated one from the Materials Project"}, "values": {"largest_longitudinal_e_C_per_m2": 5.01, "largest_longitudinal_d_pC_per_N": 71.3, "largest_shear_d_pC_per_N": 139, "size_of_hydrostatic_d_pC_per_N": 38.5, "largest_longitudinal_g_mV_m_per_N": 96.3, "largest_thickness_coupling_k2_percent": 38.2, "largest_shear_thickness_coupling_k2_percent": 42.9, "largest_clamped_film_e31f_C_per_m2": 4.53, "largest_harvesting_figure_GPa": 22.9, "e_C_per_m2": {"e11": 0.05, "e12": -0.34, "e13": 0.33, "e14": -0.16, "e15": -0.14, "e16": -3.14, "e21": -2.43, "e22": -4.09, "e23": 0.76, "e24": -0.57, "e25": -0.34, "e26": -0.37, "e31": 0.41, "e32": 1.31, "e33": -1.38, "e34": 0.67, "e35": -0.2, "e36": 0.18}, "d_pC_per_N": {"d11": -3.5, "d12": -7.3, "d13": 10.8, "d14": -11.2, "d15": -6.1, "d16": -84.7, "d21": -37.8, "d22": -51.2, "d23": 50.7, "d24": -35.4, "d25": -9.0, "d26": -15.2, "d31": 17.5, "d32": 21.8, "d33": -35.3, "d34": 26.4, "d35": 0.0, "d36": 7.9}}, "ground_state": {"method": "r²SCAN", "program": "dft", "energy_above_hull_meV_per_atom": 8, "magnetic_order": "none"}, "notes_on_the_results": {"notes": ["Elastic constants, with the atoms free and no field: C₁₁ = 144, C₁₂ = 0.9, C₁₃ = 53.2, C₂₂ = 110, C₂₃ = 26.7, C₃₃ = 90.3, C₄₄ = 51.7, C₅₅ = 69.0 and C₆₆ = 37.8 GPa, among others.", "The longitudinal e is largest in size along (x, y, z) = (0.60, 0.80, 0.00), at −5.01 C/m². Of that, +0.12 comes from the electrons with the atoms held, and −5.13 from the atoms' shifts.", "A plate's most nearly longitudinal thickness vibration has a coupling k² of up to 38.2%, with the plate's normal along (x, y, z) = (0.59, 0.80, 0.11). Along it, the static permittivity with the cell held is 45.9, and the stiffness against stretching is 96 GPa. A shear thickness vibration's k² is up to 42.9%, with the normal along (x, y, z) = (0.99, 0.07, −0.07). Its motion is along (x, y, z) = (−0.10, 0.99, 0.09), with an e of 3.13 C/m² in size and a stiffness at zero field of 38.3 GPa. The static permittivity along that normal is 38.5.", "In a film that its substrate holds in the plane, the transverse coefficient e₃₁,f, which is the charge on its faces for a stretch in the plane, is up to 4.53 C/m² in size, with the film's normal along (x, y, z) = (0.00, −0.79, 0.61). With that normal, e₃₁,f is +4.53 C/m² for a stretch along (x, y, z) = (0.98, 0.12, 0.15), against +1.11 for one across that. Of the +4.53, −0.04 comes from the electrons with the atoms held, and +4.57 from the atoms' shifts. The harvesting figure e₃₁,f²/ε is up to 22.9 GPa, with the normal along (x, y, z) = (−0.46, −0.27, 0.85), where e₃₁,f is 4.17 C/m² in size and the film's relative permittivity is 85.8.", "In size, the largest longitudinal d is 71.3 pC/N, along (x, y, z) = (0.65, 0.76, 0.00). The largest voltage coefficient g of a plate with electrodes on its faces, which is d over the free crystal's permittivity, both along its normal, is 96.3 mV m/N, along (x, y, z) = (−0.71, 0.69, 0.11). The largest shear coefficient of any cut is 139 pC/N in size, with the field along (x, y, z) = (−0.39, −0.73, 0.56), and the shear in a plane that contains the field. The hydrostatic coefficient, which is the polarisation that an equal pressure on all sides gives, is 38.5 pC/N in size.", "The remaining notes are on the crystal's structure and ground state.", "Without spin–orbit coupling, a wide gap in r²SCAN of an oxide of Bi is typically within about 10% of the measured edge of absorption."]}, "run_times": {"this_property": ["r²SCAN DFPT Γ-point phonons, permittivity and Born charges with their ground state (18 atoms, 72 k-points, further k-points of its own for the field's response): 78 s on 16 vCPUs (AMD EPYC).", "r²SCAN DFPT Γ-point phonons with their ground state (18 atoms, 240 k-points): 8.2 min on 16 vCPUs (AMD EPYC).", "r²SCAN single point with Berry-phase polarisation, 13 runs (18 atoms, 75 k-points): 6 to 24 s each on 16 vCPUs, summing to 3.1 min.", "Together these used 3.3 vCPU-hours."]}}